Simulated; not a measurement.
{"material": "P6₃/mmc Zr(0001) on P6₃/mmc V₂GaC(0001)", "family": "joints between two conductors", "design": {"substrate": "V2GaC", "film": "Zr", "fit": 1}, "method": "One abrupt interface between two stoichiometric slabs in vacuum, at 0 K, with the film strained to the substrate. Indices are on the axes of each space group's standard setting. Each crystal was relaxed beforehand in r²SCAN+rVV10 in VASP. The learned potential PET-MAD ranked its faces and endings, and with D3 chose the arrangement, and but for magnetic metals and some other magnets set the film's thinning and inner displacements and each slab's far face, which DFT holds as they are. r²SCAN+rVV10 in our DFT code (PAW, 480 eV, dipole correction) relaxed up to 6 Å on each side of the interface, and the same atoms of each slab alone, for up to three pairs of endings. The values are those of the pair with the highest work of separation less the cost of its two cuts, which is the potential's less what the bare slabs gain in DFT.", "check_against_measurements": {"summary": "The works were compared with published values for 30 pairs. The 6 pairs of solid elements, whose values rest on estimated surface energies, were 0.27 J/m² off (root mean square), but the 24 of a metal on a carbide, nitride or boride, mostly measured as liquid drops and then raised by 28% (the median by which the solid metals' calculated surface energies exceed their liquids' measured surface tensions), were 1.3 J/m² too high on average, and their differences hardly beat predicting none (1.15 against 1.26 J/m²). The work functions of 41 faces, nearly all of elements, were 0.31 eV off, and 0.11 eV too low on average. Works between other compounds, and the distance, are unchecked. About a fifth of the library was added after this comparison: most of its magnets, ordered alloys and semimetals, every crystal of over 24 atoms, and those with Pr, Nd or a noble gas.", "properties": {"work of separation": {"bar": "missed, with an error in a change of 1.18 J/m², against a bar of 0.45 and 1.44 for predicting no change", "least_change_taken_as_resolved": "1.45 J/m²"}, "contact potential": {"bar": "missed, with an error in a change of 0.41 eV, against a bar of 0.30 and 0.82 for predicting no change", "least_change_taken_as_resolved": "0.45 eV"}}}, "warnings": ["Nothing tests how far the two crystals would react in time, or whether this interface could be grown. Other faces, endings or oxygen contents can give very different values."], "substrate": {"formula": "V2GaC", "space_group": "P6_3/mmc", "lattice_lengths_A": [2.912, 2.912, 12.758], "face": "(0001)", "cells_in_the_ending": 1, "outer_planes_before_relaxing": "V, C at 1.1 Å, V at 2.2 Å", "on_the_relaxed_bare_face": "each element's outermost atom lies at a depth of 0.0 Å for V, 1.0 Å for C and 4.2 Å for Ga", "bare_work_function_eV": 4.87}, "film": {"formula": "Zr", "space_group": "P6_3/mmc", "lattice_lengths_A": [3.236, 3.236, 5.14], "face": "(0001)", "cells_in_the_ending": 1, "outer_planes_before_relaxing": "Zr, Zr at 2.6 Å", "note": "The lattice lengths are the unstrained crystal's, and the bare levels the strained film's.", "bare_work_function_eV": 4.35}, "fit": "7 cells of Zr(0001) on 9 of V₂GaC(0001), with [1-540] along [11-20], in 66.1 Å² and 107 atoms; the film is strained by +2.0% and +2.0% in the plane and −1.2% along its normal", "values": {"work_of_separation_J_per_m2": 4.19, "shortest_distance_across_A": 2.57, "contact_potential_eV": -0.52}, "standard_errors": {}, "definitions": {"work_of_separation_J_per_m2": "The energy to part the interface into two relaxed slabs, with the film still strained.", "shortest_distance_across_A": "The shortest distance between an atom of the substrate and one of the film.", "contact_potential_eV": "The film's work function less the substrate's, on the bare faces that join."}, "search": ["the learned potential PET-MAD, with D3's dispersion, relaxed 32 placings of 2 pairs of endings, and has a work of separation of 4.80 J/m² for this one", "V₂GaC ends, before relaxing and in one cell of its face, in V, C at 1.1 Å, V at 2.2 Å", "Zr ends, before relaxing and in one cell of its face, in Zr, Zr at 2.6 Å"], "other_endings": ["in the same DFT with V₂GaC ending in Ga, V at 2.1 Å, which ranks 0.26 J/m² behind: contact potential +0.02 eV and work of separation 3.94 J/m², with a bare work function of 4.32 eV for V₂GaC and Zr–Ga nearest across (its joined cell's furthest atom, of Ga, moved 0.91 Å)"], "bonding": "shortest distance across 2.57 Å (Zr–V, the film's atom first); contacts within 1.17 times their covalent radii and 0.7 Å of both atoms' shortest: Zr–V 28.7 per nm² at 2.57–3.29 Å", "structure": {"cell_A": [[8.736, 0.0, 0.0], [-4.368, 7.566, 0.0], [0.0, 0.0, 38.4]], "symbols": "Ga V C V Ga V C V Ga V C V Ga V C V Ga V C V Ga V C V Ga V C V Ga V C V Ga V C V Ga V C V Ga V C V Ga V C V Ga V C V Ga V C V Ga V C V Ga V C V Ga V C V Ga V C V Zr Zr Zr Zr Zr Zr Zr Zr Zr Zr Zr Zr Zr Zr Zr Zr Zr Zr Zr Zr Zr Zr Zr Zr Zr Zr Zr Zr Zr Zr Zr Zr Zr Zr Zr", "substrate_atoms": 72, "positions_from_the_learned_potential_A": [[0.0, 1.69, 7.62], [1.46, 0.84, 9.7], [-0.0, 0.0, 10.8], [-0.0, 1.68, 11.9], [1.46, 0.84, 14.0], [0.0, 1.68, 16.11], [8.72, 0.02, 17.22], [1.46, 0.84, 18.32], [-1.46, 4.21, 7.62], [-0.0, 3.37, 9.7], [-1.46, 2.52, 10.8], [-1.46, 4.21, 11.9], [0.01, 3.36, 14.0], [-1.44, 4.2, 16.08], [7.28, 2.5, 17.19], [-0.0, 3.3, 18.32], [-2.91, 6.73, 7.62], [-1.46, 5.89, 9.7], [-2.91, 5.05, 10.8], [-2.91, 6.73, 11.9], [-1.46, 5.89, 14.0], [-2.92, 6.73, 16.11], [-2.9, 5.05, 17.19], [-1.41, 5.85, 18.31], [2.91, 1.69, 7.62], [4.37, 0.84, 9.7], [2.91, 0.0, 10.8], [2.91, 1.68, 11.9], [4.36, 0.83, 14.0], [2.91, 1.68, 16.11], [-1.46, 7.54, 17.22], [4.32, 0.88, 18.32], [1.46, 4.21, 7.62], [2.91, 3.37, 9.7], [1.45, 2.52, 10.8], [1.45, 4.21, 11.9], [2.91, 3.36, 14.0], [1.47, 4.2, 16.11], [1.48, 2.52, 17.22], [2.92, 3.42, 18.32], [0.0, 6.73, 7.62], [1.46, 5.89, 9.7], [-0.0, 5.05, 10.8], [-0.0, 6.73, 11.9], [1.45, 5.88, 14.0], [-0.01, 6.72, 16.11], [0.02, 5.01, 17.19], [1.45, 5.88, 18.31], [5.82, 1.69, 7.62], [7.28, 0.84, 9.7], [5.82, 0.0, 10.8], [5.82, 1.68, 11.9], [7.28, 0.84, 14.0], [5.81, 1.67, 16.08], [5.78, 0.0, 17.2], [7.22, 0.83, 18.32], [4.37, 4.21, 7.62], [5.82, 3.37, 9.7], [4.37, 2.52, 10.8], [4.37, 4.21, 11.9], [5.82, 3.36, 13.99], [4.36, 4.22, 16.08], [4.35, 2.53, 17.19], [5.82, 3.36, 18.19], [2.91, 6.73, 7.62], [4.37, 5.89, 9.7], [2.91, 5.05, 10.8], [2.91, 6.73, 11.9], [4.36, 5.9, 14.0], [2.91, 6.74, 16.11], [2.93, 5.08, 17.2], [4.43, 5.91, 18.31], [2.7, 2.27, 30.78], [3.33, 0.48, 28.38], [2.71, 2.27, 25.8], [3.34, 0.46, 23.27], [2.71, 2.19, 20.75], [0.21, 4.43, 30.78], [0.84, 2.64, 28.38], [0.21, 4.44, 25.8], [0.86, 2.64, 23.28], [0.26, 4.49, 20.75], [-0.42, 1.19, 30.78], [4.58, 6.96, 28.38], [-0.41, 1.19, 25.8], [4.57, 6.98, 23.27], [-0.34, 1.24, 20.75], [-2.29, 6.6, 30.78], [-1.66, 4.8, 28.38], [-2.28, 6.6, 25.8], [-1.66, 4.78, 23.25], [-2.35, 6.64, 20.75], [5.82, 3.35, 30.78], [6.45, 1.56, 28.38], [5.83, 3.36, 25.8], [6.45, 1.57, 23.24], [5.83, 3.35, 20.71], [5.2, 0.11, 30.78], [1.46, 5.88, 28.38], [5.2, 0.11, 25.8], [1.46, 5.88, 23.31], [5.24, 0.05, 20.74], [3.33, 5.52, 30.78], [3.96, 3.72, 28.38], [3.33, 5.52, 25.8], [3.98, 3.72, 23.25], [3.27, 5.53, 20.75]], "relaxed_positions_A": [[0.0, 1.69, 7.62], [1.46, 0.84, 9.7], [-0.0, 0.0, 10.8], [-0.0, 1.68, 11.9], [1.46, 0.84, 13.99], [-0.0, 1.68, 16.08], [8.73, 0.02, 17.21], [1.45, 0.84, 18.33], [-1.46, 4.21, 7.62], [0.0, 3.37, 9.7], [-1.46, 2.52, 10.8], [-1.46, 4.21, 11.9], [0.01, 3.37, 13.99], [-1.45, 4.2, 16.06], [7.27, 2.5, 17.17], [-0.01, 3.29, 18.29], [-2.91, 6.73, 7.62], [-1.46, 5.89, 9.7], [-2.91, 5.05, 10.8], [-2.91, 6.73, 11.9], [-1.46, 5.89, 13.99], [-2.92, 6.73, 16.09], [-2.9, 5.05, 17.17], [-1.42, 5.86, 18.28], [2.91, 1.69, 7.62], [4.37, 0.84, 9.7], [2.91, 0.0, 10.8], [2.91, 1.68, 11.9], [4.36, 0.83, 13.99], [2.9, 1.68, 16.09], [-1.47, 7.55, 17.21], [4.31, 0.88, 18.3], [1.46, 4.21, 7.62], [2.91, 3.37, 9.7], [1.45, 2.52, 10.8], [1.45, 4.21, 11.9], [2.91, 3.36, 13.99], [1.45, 4.2, 16.09], [1.47, 2.52, 17.21], [2.91, 3.42, 18.29], [0.0, 6.73, 7.62], [1.46, 5.89, 9.7], [-0.0, 5.05, 10.8], [-0.0, 6.73, 11.9], [1.45, 5.88, 13.99], [-0.01, 6.72, 16.09], [0.02, 5.01, 17.19], [1.46, 5.88, 18.29], [5.82, 1.69, 7.62], [7.28, 0.84, 9.7], [5.82, 0.0, 10.8], [5.82, 1.68, 11.9], [7.28, 0.84, 13.99], [5.81, 1.67, 16.07], [5.78, 0.0, 17.2], [7.24, 0.82, 18.28], [4.37, 4.21, 7.62], [5.82, 3.37, 9.7], [4.37, 2.52, 10.8], [4.37, 4.21, 11.9], [5.82, 3.36, 13.98], [4.36, 4.21, 16.07], [4.35, 2.54, 17.18], [5.82, 3.37, 18.2], [2.91, 6.73, 7.62], [4.37, 5.89, 9.7], [2.91, 5.05, 10.8], [2.91, 6.73, 11.9], [4.36, 5.9, 13.99], [2.9, 6.73, 16.09], [2.93, 5.08, 17.19], [4.43, 5.91, 18.29], [2.7, 2.28, 30.77], [3.33, 0.48, 28.37], [2.71, 2.28, 25.78], [3.34, 0.46, 23.26], [2.72, 2.19, 20.74], [0.2, 4.44, 30.77], [0.83, 2.64, 28.37], [0.21, 4.44, 25.78], [0.88, 2.65, 23.26], [0.28, 4.49, 20.75], [-0.42, 1.2, 30.77], [4.58, 6.97, 28.37], [-0.41, 1.2, 25.78], [4.6, 6.98, 23.26], [-0.34, 1.23, 20.75], [-2.29, 6.6, 30.77], [-1.66, 4.81, 28.37], [-2.29, 6.61, 25.78], [-1.64, 4.77, 23.24], [-2.33, 6.63, 20.75], [5.82, 3.36, 30.77], [6.45, 1.56, 28.37], [5.83, 3.36, 25.78], [6.45, 1.58, 23.25], [5.84, 3.36, 20.77], [5.2, 0.12, 30.77], [1.46, 5.89, 28.37], [5.2, 0.12, 25.78], [1.48, 5.89, 23.27], [5.23, 0.07, 20.74], [3.32, 5.52, 30.77], [3.95, 3.73, 28.37], [3.33, 5.53, 25.78], [4.0, 3.73, 23.24], [3.29, 5.53, 20.74]], "largest_force_eV_per_A": 0.02}, "run_times": ["structure search with the learned potential PET-MAD and D3 (107 atoms): 121 s on 16 vCPUs (AMD EPYC).", "r²SCAN+rVV10 relaxation of a slab in our DFT code, 4 runs (72 to 107 atoms): 33 to 218 s each on 16 vCPUs (AMD EPYC, Intel Xeon).", "r²SCAN+rVV10 single point of a slab in our DFT code, 4 runs (72 to 107 atoms): 64 to 216 s each on 16 vCPUs (AMD EPYC, Intel Xeon).", "r²SCAN+rVV10 relaxation of a slab in our DFT code (35 atoms): 75 s on 16 vCPUs (AMD EPYC).", "r²SCAN+rVV10 single point of a slab in our DFT code (35 atoms): 88 s on 16 vCPUs (AMD EPYC)."]}